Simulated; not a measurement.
{"formula": "La2Ni4Ge3Sb", "space_group": "P-4m2", "property": "optical response and colour of a metal", "method": {"name": "r²SCAN", "program": "dft", "known_error": "In our tests on 21 metals, its reflectance near 633 nm missed the measured one by 4 percentage points in the median, but by 19 to 28 in copper, TiN and AuAl₂, and in an earlier test by 38 in VN."}, "notes": ["The spectrum is that of independent particles, without local fields or spin–orbit coupling. The free electrons' damping isn't calculated, but taken as 0.1 eV. The transitions between bands are smeared by 0.1 eV, and their lifetimes, which would smooth peaks and dips, are left out.", "A reflectance is a flat surface's at normal incidence, and the colour is that of its mirror reflection in daylight. They and ε are means over polarisations. The film is free-standing and has that mean ε, and the sunlight is AM1.5G. The sphere is far smaller than the wavelength, and a value for a range is a mean over photon energy. The dip is the lowest clear local minimum from 390 to 750 nm, and its place is only rough.", "r²SCAN misplaces the f levels of La, so the transitions from or to them are unreliable.", "The lowest plasmon is taken as the first energy at which ε₁ rises through zero with an ε₂ under 2, or under 5 if that zero is sharp. The strongest peak of energy loss can lie far higher. Over 8 eV ε₁ often grazes zero, so the plasmon can be many eV wide, and another zero could have counted. Its energy hasn't been tested against measurement."], "values": {"unscreened_plasma_energy_of_free_electrons_eV": 4.09, "least_unscreened_plasma_energy_over_polarisations_eV": 3.01, "polarisation_of_plasmon_and_onset": "across c", "lowest_plasmon_eV": 14.98, "interband_onset_eV": null, "reflectance_percent": {"450 nm": 40, "550 nm": 47, "633 nm": 47, "650 nm": 47}, "permittivity_at_633_nm": {"ε1": 0.19, "ε2": 15}, "dip_in_reflectance": {"wavelength_nm": 400, "reflectance_percent": 37}, "interband_ε2": {"0.5 eV": 61, "0.75 eV": 33, "1 eV": 22, "1.25 eV": 20, "1.5 eV": 15, "2 eV": 14, "3 eV": 9.9, "5 eV": 9.4}, "colour_CIELAB": {"L*": 74, "a*": -1, "b*": 7, "C*": 7}, "sunlight_absorbed_by_an_opaque_piece_percent": 46, "daylight_through_a_10_nm_film_percent": 34, "width_of_hyperbolic_range_eV": 0.0, "absorption_of_a_small_sphere_in_water_um2_per_um3": {"400 to 700 nm": 18, "700 to 1350 nm": 8.1}, "mean_interband_ε2_from_800_to_2500_nm": 27}, "structure": {"cell": {"a": 4.271, "c": 9.798}, "sites": [["La", "2g", 0, 0.5, 0.2377], ["Ni", "1a", 0, 0, 0], ["Ni", "1b", 0.5, 0.5, 0], ["Ni", "2g", 0, 0.5, 0.6319], ["Ge", "1c", 0.5, 0.5, 0.5], ["Ge", "2g", 0, 0.5, 0.8799], ["Sb", "1d", 0, 0, 0.5]], "relaxed_in": "r²SCAN", "starting_structure": "a calculated one from the Alexandria database"}, "ground_state": {"method": "r²SCAN", "program": "dft", "energy_above_hull_meV_per_atom": 65, "magnetic_order": "none"}, "notes_on_the_results": {"notes": ["The free electrons' plasma energy is 4.09 eV (4.5 across c and 3.0 along c). The plasmon is given for light polarised across c, where the crystal conducts best. That polarisation's ε₁ first rises through zero at 1.65 eV, but with an ε₂ of 17 that is too damped to count as a plasmon. The lowest zero that is sharp, or has little loss, is the plasmon at 14.98 eV.", "Up to 8 eV, the mean ε₂ of the transitions between bands has a local peak of 13 at 4.2 eV. For light polarised across c, the ε₂ of the transitions between bands is already over 1 at 0.3 eV, the lowest energy that is looked at, so no onset is given. A clear window, in which it stays under 1 just above the plasmon, is looked for only where the plasmon lies under 5 eV.", "At 633 nm, by axis, ε is −1.6 + 17i across c and 3.7 + 9.4i along c. Depending on the polarisation, it reflects 53% across c and 36% along c, a contrast of 17 points.", "The absorption of a small sphere of it in water has no strong, clear peak between 0.5 and 5 eV, but rises to 52 μm² per μm³ by 5 eV. The sphere's plasmon needs ε₁ near −3.5 and a small ε₂.", "From 1.83 eV to 2.51 eV, ε₁ is negative for one polarisation and positive for another, and that is the widest of several such stretches. But to count as hyperbolic it has to be larger in size than ε₂ in both, and no such range is 0.05 eV wide. Within that stretch it comes nearest at 2.28 eV, where ε is −2.0 + 13i across c and 4.9 + 12i along c."]}, "run_times": {"this_property": ["r²SCAN single point with independent-particle optics (10 atoms, 300 k-points, 75-point k-mesh for the optics, 175 bands, k·p interpolation between the k-points): 1.8 min on 4 vCPUs (AMD EPYC)."]}}